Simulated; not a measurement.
{"formula": "KMg4As3", "space_group": "R-3m", "property": "refractive index and optical absorption", "method": {"name": "r²SCAN+rVV10 by independent particles, moved to HSE06's gap, without excitons, local fields, phonons or spin–orbit coupling", "program": "dft", "known_error": "In our tests on 54 crystals with direct gaps over 1.2 eV, it missed the refractive index measured below the gap by 3% on average, while Abbe numbers were about a quarter too high, and absorption near the edge was often only half the measured."}, "notes": ["The onsets share the error of HSE06's gap. In our tests on 150 semiconductors to which it gave 1 to 4 eV, HSE06 missed the measured gap by 0.3 eV on average, and was up to about 1 eV too narrow in ionic ones.", "The remaining notes are on the crystal's structure and ground state.", "The gap in r²SCAN+rVV10 is typically 20 to 30% too narrow, by our tests."], "caution": "Some of these results are doubtful; see the notes after them.", "structure": {"cell": {"a": 4.393, "c": 35.579}, "sites": [["K", "3a", 0, 0, 0], ["Mg", "6c", 0, 0, 0.1976], ["Mg", "6c", 0, 0, 0.4124], ["As", "3b", 0, 0, 0.5], ["As", "6c", 0, 0, 0.2692]], "relaxed_in": "r²SCAN+rVV10", "starting_structure": "a calculated one from the Alexandria database"}, "values": {"refractive_index_at_long_wavelengths": 2.66, "electronic_permittivity": 7.06, "refractive_index_at_589_nm": 2.97, "refractive_index_at_589_nm_by_polarisation": {"across c": 2.93, "along c": 3.06}, "birefringence_at_long_wavelengths": 0.041, "birefringence_at_589_nm": 0.13, "abbe_number": null, "onset_of_direct_absorption_at_1_per_μm_eV": 1.96, "onset_above_band_gap_eV": 0.4, "onset_of_direct_absorption_at_10_per_μm_eV": 3.07, "direct_absorption_at_589_nm_per_μm": 1.4, "efficiency_of_an_ideal_solar_cell_0.5_μm_thick_by_direct_absorption_percent": 21.5}, "ground_state": {"method": "r²SCAN+rVV10", "program": "dft", "energy_above_hull_meV_per_atom": 19, "magnetic_order": "none"}, "notes_on_the_results": {"notes": ["Every transition is moved up by 0.22 eV, which makes the least direct gap 1.57 eV, as in HSE06. That is also its band gap.", "The transition across r²SCAN+rVV10's least direct gap, at Γ, is allowed: its Kane energy 2|p|²/m is 1.84 eV, as a mean over polarisations (2.8 across c and 0.00 along c). That is summed over the 2 transitions within about 0.03 eV of the lowest.", "Direct absorption that is under 1 per μm, but can still matter in a thick piece, begins at the least direct gap of 1.57 eV.", "Some polarisation reaches 1 per μm at 1.74 eV, and at 2.03 eV all of them do, a spread of 0.29 eV. By axis, it is first reached at 1.74 eV across c and 2.03 eV along c.", "Up to 9 eV, the mean ε₂, smoothed by 0.1 eV, has a peak of 22 at 4.3 eV.", "Light of 589 nm lies above the direct gap, so the index there is the real part of a complex one, which we haven't tested and which can change fast with the wavelength. The mean index rises by 0.2834 from 656 to 486 nm, for an Abbe number of 7.0, which doesn't count, since the crystal absorbs at or near those wavelengths.", "Sunlight (AM1.5G) offers 26.6 mA/cm² above the band gap of 1.57 eV, of which a film 500 nm thick on a mirror, with no reflection at its front, absorbs 18.5. With only the radiative loss of a perfect absorber with that gap, a film's efficiency would be 21.5%.", "Spin–orbit coupling, which is left out, narrows the band gap by 0.08 eV, and may move the onsets by as much."]}, "run_times": {"this_property": ["HSE06 single point with band energies (8 atoms, 100 k-points, bands at 2 k-points): 31 s on 16 vCPUs (Intel Xeon).", "r²SCAN+rVV10 single point with independent-particle optics (8 atoms, 100 k-points, 84 bands, k·p interpolation between the k-points): 36 s on 4 vCPUs (Intel Xeon).", "r²SCAN+rVV10 single point with independent-particle optics (8 atoms, 100 k-points, 1 k-point for the optics, 13 empty bands): 17 s on 4 vCPUs (Intel Xeon).", "Together these used 12 vCPU-minutes."]}}